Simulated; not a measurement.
{"material": "amorphous SiO₂/largely crystalline HfO₂ with an oxide layer of 50% Eu and 50% Rb", "family": "dipole layers between amorphous silica and largely crystalline hafnia", "design": {"dopant": "Eu", "codopant": "Rb", "share": 50}, "added_cations_1e14_per_cm2": {"Eu": 3.63, "Rb": 3.63}, "method": "Learned potentials made this structure. NEP89 quenched the two films, and PET-MAD relaxed them, and then, with every mass set to 25 u, melted the middle of the stack at 5000 K, held it at 3200 K for 4.5 ps, cooled it to 1400 K in 9 ps and then to 100 K, and relaxed it. r²SCAN in VASP at 420 eV (PAW, Γ point, dipole correction) then relaxed it for up to 12 steps, towards 0.12 eV/Å. Atoms tagged 0 stayed where the potentials put them, and those tagged 2 moved as one body. A threshold shift is the vacuum step of a blank, which is the same stack with a layer of HfO₂, less this stack's. The learned potential is poor for open 4f shells, so it melted Y in place of Eu, and only the DFT relaxation tells the two apart. There Eu is trivalent, with its 4f electrons held in the core, so their levels are left out of the gap. Our DFT code has no PAW file of Eu, Gd or Yb with 4f in the core, so VASP calculated these cells. The undoped ones are our DFT code's.", "check_against_measurements": "This method missed its check: for six elements, differences between mean shifts were 0.32 V off, where 0.25 was allowed and predicting no change gives 0.44. That supports a large change's direction, and not its size. The other quantities are unchecked. No measured shift was compared for Eu. No measured shift was compared for Rb.", "limits": "There is no silicon channel, gate metal or fixed charge, and the layer was put at the interface by hand. The potentials have no explicit long-range electrostatics. PET-MAD's energies favour large dipoles more than r²SCAN's do, so it probably exaggerates differences between layers. The slab's free faces can set its gap. The melt's height is fixed by an assumed volume for each oxide, which the added thickness mostly repeats.", "note": "This is one small glass. Its step scatters from glass to glass by 0.6 to 1.2 V, depending on the layer, so only the mean of many is a prediction. A state's shares are of its weight inside VASP's PAW spheres, and another division would give other shares.", "zero_of_the_shifts": "The blank only adds HfO₂ to HfO₂, which should shift nothing, yet its vacuum step lies 0.26 ± 0.05 V from that of the stack with no layer, for an unknown cause. So the zero of these shifts is unsure by about that much, and those from the blank were mostly more negative than the measured ones.", "threshold_shift_of_all_cells_V": {"mean": -1.35, "standard_error": 0.097, "cells": 124, "mean_from_the_stack_with_no_layer": -1.085}, "r2SCAN": {"vacuum_step_hafnia_less_silica_eV": -1.255, "slab_gap_eV": 3.495, "highest_filled_state_shares": {"O": 0.97, "Si": 0.01, "Hf": 0.01, "Eu": 0.0, "Rb": 0.0}, "lowest_empty_state_shares": {"O": 0.14, "Si": 0.0, "Hf": 0.86, "Eu": 0.0, "Rb": 0.0}, "threshold_shift_V": 0.239, "largest_force_left_eV_per_angstrom": 0.422, "dopants": {"Eu": {"effective_coordination_number": 4.99, "oxygen_bond_angstrom": 2.283, "share_of_its_oxygens_on_Si": 0.4, "share_of_its_oxygens_on_Hf": 0.6}, "Rb": {"effective_coordination_number": 6.07, "oxygen_bond_angstrom": 3.0, "share_of_its_oxygens_on_Si": 0.75, "share_of_its_oxygens_on_Hf": 0.29}}, "Si_O_Si_bridges": 42, "oxygens_on_one_Si": 12, "O_O_bonds": 0}, "structure_from_the_learned_potentials": {"cell_angstrom": [10.5, 10.5, 30.0], "elements": "O Si O O O Si Si Si Si O O Si O O O O Si O O O O O O Si O Si O O O O O Si O O O O Si O O Si O O Si O Si Si O O O Si Si Si Si O Si Si O Si O O O Si Si O O O O O O O O O O Hf O O O Hf Hf Hf O O O Hf O O O O Hf Hf Hf Hf O Hf Hf O O O O O Hf Hf O O O Hf Hf Hf O O O O O O O Hf O O O O O O O Hf O O Hf Hf Hf O O Hf O O O O Hf O O O O O O Hf O O O Eu Rb Rb O Eu O Rb O O Rb O Eu Eu", "tags": "1001110111111100000110001101011101111010101110000101000111010000011100012222111221212111111121221122212122212222111211122112121221112211221122121111111111111111", "positions_angstrom": [[6.114, 0.771, 10.894], [4.524, 10.298, 6.106], [1.972, 4.996, 6.651], [4.438, 2.628, 10.15], [7.784, 6.849, 15.37], [4.298, 1.233, 14.009], [3.104, 3.962, 7.222], [7.59, 4.556, 12.785], [6.324, 7.911, 10.509], [0.698, 8.452, 10.798], [7.289, 3.04, 13.178], [9.005, 5.747, 15.157], [3.898, 1.158, 12.394], [7.923, 4.525, 11.214], [4.598, 0.019, 7.744], [3.506, 0.895, 5.442], [0.924, 6.164, 7.117], [7.426, 4.479, 6.499], [9.435, 8.549, 8.815], [9.508, 6.447, 10.46], [7.4, 8.92, 11.237], [1.912, 10.171, 7.047], [0.801, 6.593, 8.686], [9.848, 1.529, 6.45], [10.107, 9.936, 18.681], [4.93, 5.976, 12.248], [3.828, 8.836, 5.881], [8.122, 0.587, 12.576], [4.62, 3.964, 6.555], [0.226, 2.193, 14.716], [4.636, 5.076, 10.918], [10.47, 7.582, 9.722], [3.237, 8.404, 8.4], [5.926, 0.964, 13.992], [3.789, 6.12, 13.34], [0.005, 6.264, 15.306], [4.56, 1.223, 10.932], [7.57, 10.186, 7.699], [5.392, 5.047, 15.955], [2.565, 8.672, 6.926], [8.532, 4.677, 16.284], [9.697, 3.078, 6.856], [7.403, 1.546, 13.719], [5.317, 7.451, 11.68], [9.728, 1.574, 15.742], [2.15, 1.126, 6.325], [9.974, 0.565, 7.763], [9.91, 5.659, 6.733], [6.497, 2.114, 7.086], [4.649, 4.155, 9.609], [7.138, 0.727, 6.515], [7.535, 0.043, 11.164], [8.919, 4.444, 7.204], [8.658, 4.427, 8.823], [4.135, 9.626, 9.028], [8.27, 5.52, 9.998], [5.476, 8.841, 9.514], [10.473, 9.401, 17.162], [6.092, 4.233, 8.701], [3.601, 0.134, 10.152], [2.488, 2.455, 7.221], [8.942, 10.105, 8.581], [6.124, 3.7, 7.158], [1.508, 7.546, 6.443], [8.492, 1.073, 5.67], [7.05, 6.631, 9.806], [8.654, 0.338, 10.024], [8.847, 5.175, 13.601], [3.309, 4.565, 8.687], [6.03, 0.002, 5.57], [0.724, 1.404, 5.593], [10.008, 10.428, 16.021], [3.615, 2.756, 22.74], [5.366, 3.872, 23.021], [0.119, 5.283, 22.539], [5.359, 5.243, 24.49], [9.59, 8.029, 17.256], [7.053, 0.099, 20.381], [8.713, 2.625, 18.992], [7.118, 1.29, 24.131], [7.116, 0.033, 22.549], [7.082, 9.08, 19.035], [1.864, 10.493, 24.503], [5.318, 2.606, 19.094], [7.113, 8.007, 22.732], [5.288, 9.242, 20.903], [4.06, 9.717, 18.594], [0.322, 7.164, 19.438], [5.135, 8.023, 19.006], [3.669, 0.024, 20.441], [7.173, 5.349, 20.357], [1.788, 3.137, 18.903], [3.604, 5.283, 22.539], [0.003, 5.482, 20.417], [8.869, 3.871, 23.024], [8.862, 5.246, 24.491], [9.446, 2.147, 17.25], [8.698, 1.315, 20.6], [8.871, 10.494, 24.501], [5.366, 10.494, 24.504], [5.363, 9.124, 23.031], [3.792, 5.406, 20.35], [3.612, 0.032, 22.547], [5.374, 1.264, 20.611], [0.118, 2.756, 22.742], [3.609, 6.534, 24.125], [1.866, 3.874, 23.028], [10.493, 0.249, 20.474], [0.117, 0.034, 22.543], [0.112, 8.008, 22.735], [5.369, 2.436, 24.55], [1.858, 7.687, 24.554], [0.315, 2.05, 19.66], [3.371, 6.951, 19.209], [6.975, 3.998, 18.722], [3.617, 1.287, 24.131], [2.683, 5.72, 16.238], [8.915, 4.06, 20.666], [5.517, 7.473, 17.112], [1.868, 2.436, 24.558], [5.364, 7.684, 24.553], [5.393, 4.046, 20.854], [2.031, 2.404, 17.112], [7.111, 6.537, 24.12], [1.807, 9.773, 20.853], [7.108, 5.282, 22.535], [6.964, 5.783, 16.889], [8.864, 9.124, 23.027], [0.118, 1.285, 24.131], [3.705, 0.058, 14.953], [3.75, 4.132, 18.744], [8.905, 8.013, 19.284], [7.12, 2.757, 22.737], [8.859, 7.686, 24.551], [0.406, 4.666, 18.577], [3.097, 1.691, 19.558], [1.862, 9.124, 23.028], [3.611, 8.007, 22.74], [4.746, 1.945, 17.308], [1.892, 4.448, 20.796], [1.862, 5.244, 24.501], [8.867, 2.437, 24.557], [8.925, 9.332, 20.914], [0.112, 6.538, 24.124], [1.537, 9.009, 16.997], [8.2, 1.448, 15.086], [5.547, 6.553, 20.411], [4.229, 6.789, 15.389], [9.665, 8.182, 13.15], [0.993, 0.518, 11.501], [8.774, 6.595, 20.81], [3.023, 0.424, 16.982], [7.066, 1.439, 18.767], [1.359, 4.366, 13.603], [3.823, 2.686, 14.444], [7.601, 6.516, 18.664], [6.769, 10.127, 16.496], [6.265, 5.437, 13.013], [3.734, 3.678, 16.304], [0.993, 6.595, 17.301]]}, "structure_after_r2SCAN": {"cell_angstrom": [10.5, 10.5, 30.0], "elements": "O Si O O O Si Si Si Si O O Si O O O O Si O O O O O O Si O Si O O O O O Si O O O O Si O O Si O O Si O Si Si O O O Si Si Si Si O Si Si O Si O O O Si Si O O O O O O O O O O Hf O O O Hf Hf Hf O O O Hf O O O O Hf Hf Hf Hf O Hf Hf O O O O O Hf Hf O O O Hf Hf Hf O O O O O O O Hf O O O O O O O Hf O O Hf Hf Hf O O Hf O O O O Hf O O O O O O Hf O O O Eu Rb Rb O Eu O Rb O O Rb O Eu Eu", "tags": "1001110111111100000110001101011101111010101110000101000111010000011100012222111221212111111121221122212122212222111211122112121221112211221122121111111111111111", "positions_angstrom": [[6.138, 0.739, 10.898], [4.524, 10.298, 6.106], [1.972, 4.996, 6.651], [4.464, 2.627, 10.202], [7.806, 6.829, 15.343], [4.372, 1.048, 14.048], [3.104, 3.962, 7.222], [7.574, 4.464, 12.778], [6.328, 7.886, 10.515], [0.709, 8.44, 10.807], [7.288, 2.929, 13.127], [9.01, 5.702, 15.138], [3.975, 1.054, 12.431], [7.92, 4.514, 11.21], [4.598, 0.019, 7.744], [3.506, 0.895, 5.442], [0.924, 6.164, 7.117], [7.426, 4.479, 6.499], [9.435, 8.549, 8.815], [9.498, 6.45, 10.453], [7.426, 8.89, 11.209], [1.912, 10.171, 7.047], [0.801, 6.593, 8.686], [9.848, 1.529, 6.45], [10.187, 9.844, 18.743], [4.938, 5.938, 12.27], [3.828, 8.836, 5.881], [8.161, 0.5, 12.59], [4.62, 3.964, 6.555], [0.316, 2.039, 14.737], [4.638, 5.084, 10.911], [10.47, 7.583, 9.724], [3.237, 8.404, 8.4], [6.003, 0.838, 14.04], [3.793, 6.091, 13.357], [0.012, 6.223, 15.245], [4.583, 1.196, 10.946], [7.57, 10.186, 7.699], [5.461, 5.101, 15.997], [2.565, 8.672, 6.926], [8.575, 4.697, 16.338], [9.697, 3.078, 6.856], [7.458, 1.462, 13.735], [5.392, 7.405, 11.734], [9.788, 1.502, 15.791], [2.15, 1.126, 6.325], [9.974, 0.565, 7.763], [9.91, 5.659, 6.733], [6.497, 2.114, 7.086], [4.651, 4.148, 9.616], [7.138, 0.727, 6.515], [7.559, 0.012, 11.161], [8.919, 4.444, 7.204], [8.658, 4.427, 8.823], [4.135, 9.626, 9.028], [8.265, 5.513, 9.997], [5.446, 8.818, 9.552], [10.497, 9.312, 17.214], [6.092, 4.233, 8.701], [3.6, 0.149, 10.139], [2.488, 2.455, 7.221], [8.942, 10.105, 8.581], [6.124, 3.7, 7.158], [1.508, 7.546, 6.443], [8.492, 1.073, 5.67], [7.042, 6.615, 9.785], [8.657, 0.338, 10.018], [8.822, 5.06, 13.621], [3.309, 4.565, 8.687], [6.03, 0.002, 5.57], [0.724, 1.404, 5.593], [10.016, 10.358, 16.093], [3.693, 2.7, 22.79], [5.443, 3.816, 23.071], [0.196, 5.226, 22.589], [5.436, 5.187, 24.54], [9.578, 7.962, 17.315], [7.142, 0.035, 20.444], [8.808, 2.547, 19.063], [7.196, 1.233, 24.181], [7.193, -0.023, 22.599], [7.159, 9.003, 19.123], [1.942, 10.437, 24.553], [5.424, 2.533, 19.171], [7.19, 7.95, 22.782], [5.352, 9.168, 20.962], [4.101, 9.631, 18.673], [0.367, 7.076, 19.499], [5.196, 7.964, 19.106], [3.739, -0.039, 20.503], [7.253, 5.267, 20.414], [1.869, 3.058, 19.003], [3.681, 5.227, 22.59], [0.067, 5.406, 20.485], [8.946, 3.815, 23.074], [8.939, 5.19, 24.541], [9.495, 2.105, 17.282], [8.786, 1.235, 20.662], [8.948, 10.438, 24.551], [5.443, 10.438, 24.554], [5.44, 9.068, 23.081], [3.879, 5.327, 20.415], [3.69, -0.024, 22.597], [5.454, 1.177, 20.656], [0.195, 2.7, 22.792], [3.686, 6.478, 24.175], [1.943, 3.818, 23.078], [10.567, 0.158, 20.532], [0.194, -0.022, 22.593], [0.189, 7.952, 22.785], [5.447, 2.38, 24.6], [1.935, 7.63, 24.604], [0.39, 1.942, 19.7], [3.458, 6.876, 19.299], [7.061, 3.898, 18.816], [3.694, 1.231, 24.181], [2.734, 5.682, 16.246], [8.992, 3.983, 20.736], [5.614, 7.465, 17.201], [1.946, 2.38, 24.608], [5.441, 7.628, 24.603], [5.469, 3.973, 20.921], [2.087, 2.374, 17.202], [7.188, 6.481, 24.17], [1.884, 9.715, 20.918], [7.186, 5.226, 22.585], [7.031, 5.828, 16.915], [8.941, 9.068, 23.077], [0.195, 1.229, 24.181], [3.805, -0.18, 14.953], [3.834, 4.058, 18.818], [8.963, 7.927, 19.365], [7.197, 2.701, 22.787], [8.936, 7.63, 24.602], [0.446, 4.548, 18.668], [3.16, 1.618, 19.634], [1.939, 9.068, 23.078], [3.688, 7.951, 22.791], [4.841, 1.859, 17.401], [1.967, 4.385, 20.854], [1.94, 5.188, 24.551], [8.944, 2.381, 24.608], [9.008, 9.26, 20.974], [0.189, 6.482, 24.174], [1.552, 8.904, 17.007], [8.271, 1.419, 15.096], [5.636, 6.466, 20.45], [4.246, 6.879, 15.412], [9.617, 8.089, 13.104], [1.073, 0.408, 11.938], [8.836, 6.517, 20.878], [3.076, 0.357, 17.014], [7.164, 1.358, 18.842], [1.4, 4.292, 13.64], [3.852, 2.467, 14.548], [7.686, 6.425, 18.727], [6.885, 10.063, 16.568], [6.237, 5.314, 13.028], [3.834, 3.644, 16.354], [0.965, 6.454, 17.31]]}, "run_times": ["melt and quench of 2 cells with the learned potential PET-MAD, 64 runs (160 atoms): 1,997 to 6,272 s each on 4 vCPUs (AMD EPYC, Intel Xeon).", "r²SCAN relaxation in VASP, 124 runs (160 atoms): 859 to 5,820 s each on 16 vCPUs (AMD EPYC, Intel Xeon).", "HSE06 single point in VASP, 4 runs (160 atoms): 1,174 to 1,704 s each on 16 vCPUs (AMD EPYC).", "r²SCAN relaxation in VASP, with no result as it passed its time limit: 24,004 s on 16 vCPUs (AMD EPYC)."]}